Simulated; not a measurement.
{"formula": "LaMnGeO5", "space_group": "P-1", "property": "altermagnetism and spin splitting", "method": {"name": "r²SCAN+U (U = 1.7 eV on Mn)", "program": "dft", "known_error": "Its classing of a given order agreed with a second analysis for all 137 antiferromagnets in our tests, so it is as sure as the calculated order and structure."}, "notes": ["The remaining notes are on the crystal's structure and ground state.", "In our tests on oxides, the gap in r²SCAN with a U missed measured ones by 0.5 eV on average, and was about as often too wide as too narrow.", "r²SCAN+U can choose the wrong magnetic order, or give one to a crystal that really has none."], "values": {"is_altermagnet": false, "largest_spin_moment_within_a_sphere_μB": 3.32}, "structure": {"cell": {"a": 5.725, "b": 5.745, "c": 6.999, "alpha": 105.99, "beta": 99.37, "gamma": 107.07}, "sites": [["La", "2i", 0.3493, 0.6896, 0.2228], ["Mn", "1a", 0, 0, 0], ["Mn", "1b", 0, 0, 0.5], ["Ge", "2i", 0.301, 0.6635, 0.7342], ["O", "2i", 0.0645, 0.6758, 0.8672], ["O", "2i", 0.0614, 0.9145, 0.2384], ["O", "2i", 0.2612, 0.3521, 0.5754], ["O", "2i", 0.3218, 0.8691, 0.5907], ["O", "2i", 0.426, 0.2585, 0.0659]], "relaxed_in": "r²SCAN+U (U = 1.7 eV on Mn)", "starting_structure": "a calculated one from the Open Quantum Materials Database"}, "ground_state": {"method": "r²SCAN+U", "program": "dft", "energy_above_hull_meV_per_atom": 0, "magnetic_order": "antiferromagnetic"}, "notes_on_the_results": {"notes": ["In the calculated order, spins are parallel out to 3.50 Å, and opposed in all of the Mn1–Mn1 pairs at 5.73 Å and in all of the Mn2–Mn2 pairs at 5.73 Å. An element's sites are numbered as they come in the structure. The real crystal's pattern can be another.", "It isn't an altermagnet, since a translation takes one spin's atoms to the other's, which makes the two spins' bands the same at every k-point. None of the orders that were searched is one."]}}